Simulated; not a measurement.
{"formula": "EuAcMg2", "space_group": "P4/mmm", "property": "plasma frequency and Fermi velocity", "method": {"name": "r²SCAN", "program": "The DFT code and BoltzTraP2 26.3.1", "known_error": "In our tests on 28 metals, its plasma frequencies missed the measured ones by 13% in the median and were mostly too high, most of all in the magnets Fe and FeSn, at 1.7 and 2.6 times the measured."}, "notes": ["BoltzTraP2 interpolated the bands from 3610 irreducible k-points. The sums over the Fermi surface are at 300 K, without spin–orbit coupling. The plasma frequency is Drude's, unscreened. All electrons are taken to have one mean free path λ, which isn't calculated. Correlations that make electrons heavier are left out.", "These are the figures of the magnetic order that is given, and can change much with that order.", "The remaining notes are on the crystal's structure and ground state.", "r²SCAN puts Eu's filled 4f levels too high, which narrows the gap of a compound of divalent Eu or closes it, and its volume can be 5% too small.", "r²SCAN can choose the wrong magnetic order in a metal."], "values": {"plasma_frequency_eV": 1.97, "rms_fermi_velocity_1e5_m_per_s": 2.71, "resistivity_times_mean_free_path_1e-16_ohm_m2": 37.1, "lowest_plasma_frequency_eV": 1.85, "highest_plasma_frequency_eV": 2.19, "resistivity_times_mean_free_path_along_best_axis_1e-16_ohm_m2": 30.4, "resistivity_times_mean_free_path_along_worst_axis_1e-16_ohm_m2": 41.6}, "structure": {"cell": {"a": 5.765, "c": 4.118}, "sites": [["Eu", "1a", 0, 0, 0], ["Ac", "1c", 0.5, 0.5, 0], ["Mg", "2e", 0, 0.5, 0.5]], "relaxed_in": "r²SCAN", "starting_structure": "a calculated one from the Alexandria database"}, "ground_state": {"method": "r²SCAN", "program": "dft", "energy_above_hull_meV_per_atom": 15, "magnetic_order": "antiferromagnetic"}, "notes_on_the_results": {"notes": ["The plasma frequency is 1.85 eV in the ab plane and 2.19 along c, with a root mean square of 1.97. On their own k-mesh, these sums have 0.70 states per eV and atom at the Fermi level.", "The resistivity times λ is 41.6 × 10⁻¹⁶ Ω m² in the ab plane and 30.4 along c, with a harmonic mean of 37.1."]}, "run_times": {"this_property": ["r²SCAN single point with band energies, 15 runs (8 atoms, 768 k-points, spin-polarised): from 48 s (bands at 36 k-points) to 3.7 min (bands at 902 k-points) on 16 vCPUs (Intel Xeon), summing to 30 min.", "BoltzTraP2, band interpolation and Boltzmann transport, 5 runs (8 atoms, 16 bands): from 5 s (196 irreducible k-points) to 20 s (1,269 irreducible k-points) on 4 vCPUs (AMD EPYC), summing to 44 s.", "BoltzTraP2, band interpolation and Boltzmann transport (8 atoms, 16 bands, 3,610 irreducible k-points): 97 s on 32 vCPUs (AMD EPYC).", "Together these used 9.0 vCPU-hours."]}}